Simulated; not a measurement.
{"formula": "VFeNiRh", "space_group": "Pmmm", "property": "electric field gradients and quadrupole couplings", "method": {"name": "r²SCAN", "program": "our DFT code", "known_error": "In our tests on 74 crystals, none a known magnet or with a U, 83 quadrupole couplings lay typically 10% from the measured ones, but small ones can be far off, and in four salts with nearly degenerate d orbitals Fe's Mössbauer splittings were mostly 1.6 to 3 times too large."}, "notes": ["The gradients are for atoms at rest. Vzz is the tensor's principal value of largest size. A coupling is the size of eQVzz/h, for the isotope's tabulated quadrupole moment Q (Stone, IAEA, INDC(NDS)-0833, 2021).", "The gradient at Ni is less sure than the known error says. In our repeats of gradients over 0.3 × 10²¹ V/m² that passed our other checks, our DFT code's and VASP's sizes differed by over a quarter at 17 of 48 sites of Ni and 12 of 44 of Ir, against 4% of all others.", "The gradients are those of the magnetic state, whose order, uneven filling of the orbitals or slight distortion can give a site a gradient or an asymmetry that the structure's symmetry forbids. Where it makes a site's atoms differ, the largest is given. An NQR line leaves out the hyperfine field of that order, which would split it.", "The remaining notes are on the crystal's structure and ground state.", "r²SCAN can give a metal moments that are too large, or that the real one lacks, and can choose the wrong order."], "caution": "Some of these results are doubtful; see the notes after them.", "values": {"sites": {"V": {"Vzz_1e21_V_per_m2": -0.92, "asymmetry": 0.69, "Vzz_axis": "along a", "isotope": "51V", "quadrupole_coupling_size_MHz": 1.15, "highest_NQR_line_MHz": 0.235}, "Fe": {"Vzz_1e21_V_per_m2": -2.06, "asymmetry": 0.06}, "Ni": {"Vzz_1e21_V_per_m2": 1.77, "asymmetry": 0.76, "isotope": "61Ni", "quadrupole_coupling_size_MHz": 6.92, "highest_NQR_line_MHz": 3.78}, "Rh": {"Vzz_1e21_V_per_m2": -5.35, "asymmetry": 0.12}}}, "structure": {"cell": {"a": 3.637, "b": 3.639, "c": 3.73}, "sites": [["V", "1a", 0, 0, 0], ["Fe", "1d", 0.5, 0, 0.5], ["Ni", "1g", 0, 0.5, 0.5], ["Rh", "1f", 0.5, 0.5, 0]], "relaxed_in": "r²SCAN", "starting_structure": "a calculated one from the Alexandria database"}, "ground_state": {"method": "r²SCAN", "program": "our DFT code", "energy_above_hull_meV_per_atom": 0, "magnetic_order": "ferrimagnetic"}, "notes_on_the_results": {"notes": ["By Löwdin's projections, V's d orbitals hold 3.88 electrons, and dxy + dx²−y² − (dxz + dyz)/2 − dz² is −0.02, with z along the axis of Vzz. These counts move charge from anions to cations, so they compare only between sites with like neighbours, and to about 0.03 electron. A positive imbalance makes Vzz more positive, but uneven p orbitals, which aren't counted, often outweigh it.", "At Fe, Ni and Rh, a coarser mesh of k-points may change the gradient by up to a quarter, or by 0.04 × 10²¹ V/m² where it is small."]}, "run_times": {"this_property": ["Our DFT code, r²SCAN single point with electric field gradients, 2 runs (4 atoms, spin-polarised): 1.7 min (7,680 k-points) and 3.6 min (20,328 k-points) on 16 vCPUs (AMD EPYC).", "Our DFT code, r²SCAN single point (4 atoms, 4,056 k-points, spin-polarised): 51 s on 16 vCPUs (AMD EPYC).", "Together these used 99 vCPU-minutes."]}}